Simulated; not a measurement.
{"formula": "Zr6Ni7Al16", "space_group": "Fm-3m", "property": "thermal expansion", "method": {"name": "harmonic phonons by finite displacements in r²SCAN", "program": "Our DFT code for the forces and phonopy 4.13 for the interpolation, with our own scripts for the force constants and sums", "known_error": "In our tests of r²SCAN, 11 of 136 crystals with a measured structure had an imaginary mode, and in 7 crystals whose lowest mode was at 20i to 73i cm⁻¹, VASP's lay within 9 cm⁻¹ of it."}, "notes": ["The electrons are smeared by 0.15 eV, which weakens any anomaly that comes from the Fermi surface.", "In a metal an imaginary mode can depend on the functional: in our test on a compound without moments, one of about 70i cm⁻¹ in r²SCAN was a real 75 in PBEsol.", "The k-points can move a metal's low modes far: in our tests a denser mesh raised one by half in one metal, and made a large imaginary one real in another."], "structure": {"cell": {"a": 12.017}, "sites": [["Zr", "24e", 0.3081, 0, 0], ["Ni", "4a", 0, 0, 0], ["Ni", "24d", 0, 0.25, 0.25], ["Al", "32f", 0.1191, 0.1191, 0.1191], ["Al", "32f", 0.333, 0.333, 0.333]], "relaxed_in": "r²SCAN", "starting_structure": "a calculated one from the Materials Project"}, "values": {"mean_linear_expansion_at_300_K_1e-6_per_K": null}, "ground_state": {"method": "r²SCAN", "program": "our DFT code", "energy_above_hull_meV_per_atom": 0, "magnetic_order": "none"}, "notes_on_the_results": {"notes": ["No expansion was calculated, since the quasi-harmonic approximation needs every phonon to be real.", "There are imaginary modes at 1 of the 3 wavevectors that were calculated. The lowest calculated mode is 20i cm⁻¹ at X. It has 80% of its kinetic energy on Zr and 10% on Ni, and moves the atoms mostly across the wavevector. Zr moves furthest. So the crystal, as calculated, would probably distort at 0 K, unless zero-point motion prevents it. Heat can make such a structure stable, which harmonic phonons can't show."]}, "run_times": {"this_property": ["Our DFT code, r²SCAN single point (29 atoms, 128 k-points): 31 s on 4 vCPUs (Intel Xeon).", "Our DFT code, r²SCAN single point, 36 runs: from 9 s (29 atoms, 6×6×6 k-mesh) to 21 min (58 atoms, 108 k-points) on 16 vCPUs (Intel Xeon), summing to 3.1 h.", "phonopy, phonon spectrum and thermal properties from given force constants (29 atoms): 3 s on 4 vCPUs (AMD EPYC).", "phonopy, phonon density of states from given force constants (29 atoms): 2 s on 4 vCPUs (AMD EPYC).", "Together these used 50 vCPU-hours."]}}